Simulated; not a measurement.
{"formula": "SrSnS2", "space_group": "Cm", "property": "piezoelectric response", "method": {"name": "r²SCAN+rVV10, from the Berry phases and stresses of strained cells, the Born charges and the vibrations at Γ, at 0 K, with the response to a field in r²SCAN", "program": "dft", "known_error": "In our tests of r²SCAN on three crystals like wurtzite, d₃₃ was 2 to 20% from the measured one, and a soft crystal's coefficients, or those whose electrons' and atoms' parts largely cancel, can be much further off."}, "notes": ["The values leave out spin–orbit coupling."], "caution": "The crystal's structure or ground state is in some doubt; see the notes after the results.", "values": {"largest_longitudinal_e_C_per_m2": null, "largest_longitudinal_d_pC_per_N": null, "largest_shear_d_pC_per_N": null, "size_of_hydrostatic_d_pC_per_N": null, "largest_longitudinal_g_mV_m_per_N": null, "largest_thickness_coupling_k2_percent": null, "largest_shear_thickness_coupling_k2_percent": null, "largest_clamped_film_e31f_C_per_m2": null, "largest_harvesting_figure_GPa": null, "e_C_per_m2": null, "d_pC_per_N": null}, "structure": {"cell": {"a": 5.958, "b": 5.909, "c": 5.965, "beta": 95.07}, "sites": [["Sr", "2a", 0, 0, 0], ["Sn", "2a", 0.517, 0, 0.4958], ["S", "2a", 0.0749, 0, 0.5029], ["S", "2a", 0.5035, 0, 0.06]], "relaxed_in": "r²SCAN+rVV10", "starting_structure": "a calculated one from the Alexandria database"}, "ground_state": {"method": "r²SCAN+rVV10", "program": "dft", "energy_above_hull_meV_per_atom": 30, "magnetic_order": "none"}, "notes_on_the_results": {"notes": ["No reliable coefficients were found. A vibration at Γ is imaginary, at 44i cm⁻¹, so in r²SCAN+rVV10 the crystal would distort, unless zero-point motion or heat holds it. The response to a strain is given only at a minimum. That vibration's kinetic energy is 75% S and 25% Sn. Moving the atoms along the vibration at 44i cm⁻¹ would lower the space group to P1.", "The remaining notes are on the crystal's structure and ground state.", "The crystal lies 30 meV per atom above another structure of this formula, one built by analogy with a form of BaSnS₂, in space group P2_1/c.", "At its size, the gap in r²SCAN+rVV10 is typically 20 to 40% too narrow, by our tests, and can be under half the real one."]}, "run_times": {"this_property": ["r²SCAN+rVV10 finite-difference Γ-point phonons with their ground state (4 atoms, 405 k-points): 60 s on 16 vCPUs (Intel Xeon).", "r²SCAN DFPT permittivity and Born charges with their ground state (4 atoms, 405 k-points, further k-points of its own for the field's response): 19 s on 16 vCPUs (AMD EPYC).", "Together these used 21 vCPU-minutes."]}}